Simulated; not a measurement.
{"formula": "YPO4", "space_group": "I4_1/amd", "property": "Seebeck coefficient against doping and temperature", "of": {"carriers": "electrons"}, "method": {"name": "Boltzmann equation at a constant relaxation time, on HSE06's bands with spin–orbit coupling, as our own script fitted them to its levels and r²SCAN's", "program": "The DFT code and BoltzTraP2 26.3.1"}, "notes": ["BoltzTraP2 interpolated the bands from 177 k-points that symmetry leaves distinct, and misses further points near the edges by about 2 meV.", "Each mass is that of one parabolic band with as many electrons and the same conductivity or Seebeck coefficient.", "The values without an axis are for grains of all orientations side by side.", "While one sign of carrier conducts, the coefficient depends on how the relaxation time changes with energy, and not on its length. The second set of values has scattering in proportion to the density of states, which in doped crystals missed measurements by more, nearly always falling short, and sometimes had the wrong sign.", "Doping only moves the Fermi level in the static crystal's bands, which is crude at 10²¹ per cm³. Phonon drag and polarons are left out, and whether the crystal can be so doped or so heated isn't calculated.", "The remaining notes are on the crystal's structure and ground state.", "The gap in r²SCAN is typically 20 to 30% too narrow, by our tests."], "caution": "Some of these results are doubtful; see the notes after them.", "values": {"net_doping_per_cm3": [1e+18, 1e+19, 1e+20, 1e+21], "seebeck_coefficient_microvolt_per_K": {"300 K": [-677, -479, -284, -111], "600 K": [-766, -568, -370, -183], "900 K": [-814, -616, -418, -225]}, "seebeck_coefficient_with_scattering_by_density_of_states_microvolt_per_K": {"300 K": [-614, -417, -226, -66], "600 K": [-709, -511, -315, -134], "900 K": [-768, -570, -372, -185]}, "seebeck_coefficient_by_axis_microvolt_per_K": {"a": {"300 K": [-677, -479, -284, -111], "600 K": [-769, -571, -374, -188], "900 K": [-821, -623, -425, -232]}, "c": {"300 K": [-676, -479, -284, -112], "600 K": [-756, -558, -361, -168], "900 K": [-793, -594, -396, -200]}}, "conductivity_over_relaxation_time_1e18_per_ohm_m_s": {"300 K": [0.017, 0.17, 1.7, 16], "600 K": [0.015, 0.15, 1.5, 14], "900 K": [0.013, 0.13, 1.3, 12]}, "conductivity_over_relaxation_time_by_axis_1e18_per_ohm_m_s": {"a": {"300 K": [0.019, 0.19, 1.9, 17], "600 K": [0.016, 0.16, 1.6, 15], "900 K": [0.015, 0.15, 1.5, 14]}, "c": {"300 K": [0.014, 0.14, 1.3, 12], "600 K": [0.011, 0.11, 1.1, 10], "900 K": [0.0092, 0.092, 0.91, 8.4]}}, "fermi_level_above_the_conduction_band_bottom_eV": {"300 K": [-0.14, -0.08, -0.01, 0.08], "600 K": [-0.33, -0.22, -0.1, 0.04], "900 K": [-0.56, -0.38, -0.2, 0.0]}, "conductivity_mass_in_electron_masses": {"300 K": [1.6, 1.6, 1.7, 1.8], "600 K": [1.9, 1.9, 1.9, 2.1], "900 K": [2.2, 2.2, 2.2, 2.3]}, "seebeck_mass_in_electron_masses": {"300 K": [4.1, 4.1, 4.2, 4.1], "600 K": [4.1, 4.1, 4.1, 4.1], "900 K": [4.0, 4.0, 4.0, 4.0]}, "highest_power_factor_over_relaxation_time_1e10_W_per_m_K2_s": {"300 K": 20, "600 K": 45, "900 K": 61}, "doping_at_that_power_factor_per_cm3": {"300 K": 5e+20, "600 K": 1e+21, "900 K": 1e+21}, "seebeck_coefficient_at_that_power_factor_microvolt_per_K": {"300 K": -152, "600 K": -183, "900 K": -225}, "gap_of_these_bands_eV": 7.82}, "structure": {"origin_choice": 2, "cell": {"a": 6.904, "c": 6.026}, "sites": [["Y", "4a", 0, 0.75, 0.125], ["P", "4b", 0, 0.25, 0.375], ["O", "16h", 0, 0.0754, 0.2157]], "relaxed_in": "r²SCAN", "starting_structure": "a measured one from the Crystallography Open Database"}, "ground_state": {"method": "r²SCAN", "program": "dft", "energy_above_hull_meV_per_atom": 0, "magnetic_order": "none"}, "notes_on_the_results": {"notes": ["The bands are r²SCAN's, corrected by a fit to HSE06's own levels at 54 k-points. Near the edges the fit misses a point that is left out of it by about 7 meV, on average.", "The bands have a gap of 7.82 eV, against a gap of 6.59 eV in r²SCAN with spin–orbit coupling.", "Within 0.3 eV of their bottom, the conduction bands have minima at a point near k = (0.35, 0.35, 0) (4 valleys) and at Γ (one valley, 0.26 eV higher). Here k is in the reciprocal axes of the conventional cell. Valleys with a barrier of under 15 meV between them count as one.", "The highest power factor is sought among the dopings of 10¹⁷ to 10²¹ per cm³ that give the coefficient the carriers' own sign, and leave the Fermi level within 0.5 eV of the gap. At 600 and 900 K it is still rising at one of those limits.", "The remaining notes are on the crystal's structure and ground state.", "Learned potentials relaxed some other structures of this formula and put them higher, and DFT didn't calculate them, so one may still be lower."], "on_the_method": {"known_error": "In our only tests with gaps over 1 eV in r²SCAN, on three oxides and TiCoSb, whose gaps reach 2.2 eV, it fell short of all 14 measured coefficients, typically by a third."}}, "run_times": {"this_property": ["r²SCAN+SOC single point with band energies, 3 runs (12 atoms, 4×4×4 k-mesh): from 9 s (bands at 18 k-points) to 24 s (bands at 153 k-points) on 16 vCPUs (AMD EPYC), summing to 43 s.", "r²SCAN+SOC single point with band energies, 2 runs (12 atoms, 4×4×4 k-mesh): 13 s (bands at 6 k-points) and 20 s (bands at 10 k-points) on 4 vCPUs (AMD EPYC).", "Gaussian-process model of a hybrid's correction to the bands, 3 runs: 1 to 2 s each on 4 vCPUs (Intel Xeon), summing to 5 s.", "HSE06+SOC single point with band energies, 2 runs (12 atoms, 3×3×3 k-mesh, light settings): 54 s (bands at 20 k-points) and 2.5 min (bands at 28 k-points) on 16 vCPUs (AMD EPYC).", "BoltzTraP2, band interpolation and Boltzmann transport (12 atoms, 12 bands, 177 irreducible k-points): 10 s on 4 vCPUs (Intel Xeon).", "BoltzTraP2, band interpolation and search for valleys (12 atoms, 12 bands, 177 irreducible k-points): 3 s on 4 vCPUs (Intel Xeon).", "Together these used 69 vCPU-minutes."]}}